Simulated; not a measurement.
{"formula": "Fr2OsCl6", "space_group": "Fm-3m", "property": "magnetic ordering temperature, exchange couplings and magnons", "method": {"name": "r²SCAN+rVV10 fit to collinear orders' energies, with a classical Monte Carlo", "program": "The DFT code and UppASD 6.0.2", "known_error": "On insulators in our tests, it came within a quarter of the measured ordering temperature for 8 of 17, and was mostly too high."}, "notes": ["These values belong to the calculated collinear order, which may well not be the real one, and another order would have others.", "The couplings are from the energies of collinear orders, with the relaxed crystal held. 8 runs were made, in cells of up to 36 atoms. The k-meshes have 16 to 36 points. The order's distortion, which is averaged out of the structure, is left out of these runs too. It lowers the calculated order, so the model can understate that order's stability and its ordering temperature.", "The Curie–Weiss temperature is much rougher than an ordering temperature, and can have the wrong sign where couplings compete.", "With the same couplings, quantum spins S would have mean-field and Curie–Weiss temperatures (S + 1)/S times as large as these classical ones.", "The values leave out spin–orbit coupling.", "The remaining notes are on the crystal's structure and ground state.", "Nearly all the compounds of Fr from which the hull is built are copies of like elements' compounds, so a missing competing phase is likelier than usual.", "Without a U, the gap in r²SCAN+rVV10 of a compound with moments on an open d shell can be several times too narrow.", "r²SCAN+rVV10 can choose the wrong magnetic order, or give one to a crystal that really has none."], "caution": "Some of these results are doubtful; see the notes after them.", "values": {"curie_temperature_K": null}, "structure": {"cell": {"a": 10.289}, "sites": [["Fr", "8c", 0.25, 0.25, 0.25], ["Os", "4a", 0, 0, 0], ["Cl", "24e", 0.2281, 0, 0]], "relaxed_in": "r²SCAN+rVV10", "starting_structure": "a guess, made by putting other elements into another crystal's structure, with its cell estimated from like compounds, by learned potentials and a fit to DFT's volumes"}, "ground_state": {"method": "r²SCAN+rVV10", "program": "dft", "energy_above_hull_meV_per_atom": 0, "magnetic_order": "ferromagnetic"}, "notes_on_the_results": {"notes": ["The fit is too poor for any of the figures below to be given as a value. Such a misfit comes from couplings of more than two spins, from orbitals that are filled differently in different orders, or from longer couplings than could be fitted.", "They are fitted to E = −Σ J e·e over pairs of unit vectors, so a positive J favours parallel spins. There is 1 coupling, out to 7.3 Å, which takes in those of longer bonds. The fit misses the energies by 29 meV per spin, where those energies span 77 meV per spin. The spins are Os 2.0 μB, by the orders' net moments.", "The chief couplings in meV, each with the first atom's number of such neighbours: Os–Os −5.25 (12 at 7.28 Å).", "All of one atom's couplings add up to: Os −63.1 meV.", "Cooled in UppASD, the model ends in a spiral or canted state, 42 meV per spin below this order. In that state the Os–Os pairs at 7.28 Å that are parallel in this order have a mean cosine of −0.33. The gain is under twice what the fit misses its own energies by, so it doesn't show which state is really lower.", "In a classical Monte Carlo (UppASD) the cooled state orders at 28 K, against 81 K in mean field. That state isn't the collinear order that was calculated. In one direction its order has next to no stiffness, since its layers or chains are hardly coupled or since couplings cancel, and a lone layer or chain of such spins never quite orders. So the Monte Carlo's figure is only an estimate: the temperature at which the order spreads across the finite sample that was simulated, or across one of its layers. Whether and where the real crystal orders would depend on its anisotropy and on quantum fluctuations, which are left out. The Curie–Weiss temperature is −244 K for these classical spins.", "The remaining notes are on the crystal's structure and ground state.", "A distortion to a lower symmetry shifts atoms by up to 0.01 Å, which is averaged out in the structure that is given.", "The ground state leaves out spin–orbit coupling, which is strong on Os, and can change or remove the moments, and with them the order and any gap.", "By the formula's charges, its Os has four 5d electrons, and in an octahedron spin–orbit coupling usually leaves such an ion with no moment (J = 0). So the real crystal may well have no moments on Os, and no order of them. In our tests K₂OsBr₆ and Ba₂YIrO₆ kept their moments even with the coupling, though both are really non-magnetic (Warzanowski et al., doi:10.1103/PhysRevB.108.125120, 2023; and Hammerath et al., arXiv:1707.06027, 2017)."]}, "run_times": {"this_property": ["r²SCAN+rVV10 single point, 4 runs (18 atoms, spin-polarised): from 1.7 min (32 k-points) to 3.6 min (36 k-points) on 4 vCPUs (Intel Xeon), summing to 9.9 min.", "r²SCAN+rVV10 single point, 4 runs (36 atoms, 16 k-points, spin-polarised): 76 s to 3.7 min each on 16 vCPUs (Intel Xeon), summing to 10 min.", "UppASD, classical Heisenberg Monte Carlo temperature scan with the model's ground state (1 spin and 6 couplings per cell, supercells of some thousands of spins): 56 s on 16 vCPUs (AMD EPYC).", "Together these used 3.6 vCPU-hours."]}}